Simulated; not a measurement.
{"formula": "NaCd2MoF8", "space_group": "Cmmm", "property": "band gap", "method": {"name": "HSE06, without phonons or spin–orbit coupling", "program": "dft", "known_error": "In our one test on a magnet of a 4d or 5d metal HSE06's gap was about 2 eV wider than the measured one, and in 44 magnetic insulators of 3d metals it missed by 0.7 eV on average."}, "notes": ["Excitations within a partly filled d shell can absorb light far below this gap.", "An atomic sphere holds only a third to three quarters of a 4d or 5d ion's spin.", "Coordinates of k are in the reciprocal axes of the conventional cell.", "The remaining notes are on the crystal's structure and ground state.", "The gap in r²SCAN+U may be too narrow, but a U on Mo or W can also open a gap in a crystal that is really a metal.", "r²SCAN+U can choose the wrong magnetic order, or give one to a crystal that really has none."], "caution": "The crystal's structure or ground state is in some doubt; see the notes after the results.", "values": {"band_gap_eV": 2.98, "gap_type": "direct", "valence_top_at": "Γ", "conduction_bottom_at": "Γ", "least_direct_gap_eV": 2.98, "sizes_of_the_largest_moments_within_atomic_spheres_μB": {"Mo": 1.76}}, "structure": {"cell": {"a": 7.086, "b": 7.143, "c": 6.967}, "sites": [["Na", "2a", 0, 0, 0], ["Cd", "4l", 0, 0.5, 0.2439], ["Mo", "2d", 0, 0, 0.5], ["F", "4g", 0.3062, 0, 0], ["F", "4h", 0.2954, 0, 0.5], ["F", "8n", 0, 0.1903, 0.2776]], "relaxed_in": "r²SCAN+U (U = 2.7 eV on Mo)", "starting_structure": "a calculated one from the Alexandria database"}, "ground_state": {"method": "r²SCAN+U", "program": "dft", "energy_above_hull_meV_per_atom": 28, "band_gap_eV": 2.85, "magnetic_order": "ferromagnetic", "kind_of_order_is_decided_in_this_method": false}, "notes_on_the_results": {"notes": ["Both edges belong to the majority spin.", "The valence bands are as high at the zone-boundary point k = (0, 1, 0.5), to within 0.01 eV.", "The remaining notes are on the crystal's structure and ground state.", "The crystal's relaxation began in space group P2/m with 12 atoms in the primitive cell, and ended within 0.03 Å of the higher symmetry of space group Cmmm.", "The magnetic order is undecided, since the lowest states are too close to rank with confidence.", "The gap depends on the order: in r²SCAN+U and on the same k-points, another state, with opposed spins and no net moment, has a gap that is 0.07 eV wider."]}, "run_times": {"this_property": ["HSE06 single point with band energies (12 atoms, 45 k-points, bands at 8 k-points, spin-polarised): 21 s on 16 vCPUs (AMD EPYC).", "PBEsol+U single point (12 atoms, 16 k-points, spin-polarised): 9 s on 4 vCPUs (Intel Xeon).", "HSE06 single point (12 atoms, 45 k-points, spin-polarised): 15 s on 16 vCPUs (AMD EPYC).", "Together these used 10 vCPU-minutes."]}}